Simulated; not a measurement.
{"formula": "Sr3Au4Si4", "space_group": "Immm", "property": "surface energy and work function", "of": {"face": "(0 1 0)", "termination": "Sr3Au4Si4, with Sr3Au4Si4 at 2.26 Å beneath it as cut"}, "method": {"name": "r²SCAN on a slab", "program": "dft", "known_error": "In our r²SCAN tests, work functions were 0.2 eV too low on average and up to 0.7 (37 faces of 16 crystals), and five elements' mean surface energies within 21% of measurement; compounds' are untested."}, "notes": ["The surface stress is rough: in our test on one face of a metal, it went from 0.8 to 1.9 N/m with the mesh and the thickness.", "The cut breaks 18.4 Sr–Si (3.35 to 3.37 Å), 14.8 Sr–Au (3.29 to 3.40 Å), 3.7 Au–Au (3.15 Å) and 3.7 Au–Si (2.61 Å) bonds per nm², for the two new faces together.", "The slab is bare and stoichiometric. A learned potential (PET-OMat) chose its cut and starting positions, from which r²SCAN relaxed it. A reconstruction may have been missed, and no other thickness was tried.", "The values leave out spin–orbit coupling."], "structure": {"cell": {"a": 4.383, "b": 4.517, "c": 24.735}, "sites": [["Sr", "2a", 0, 0, 0], ["Sr", "4j", 0.5, 0, 0.1477], ["Au", "4i", 0, 0, 0.2493], ["Au", "4j", 0.5, 0, 0.4035], ["Si", "4i", 0, 0, 0.4521], ["Si", "4j", 0.5, 0, 0.3032]], "relaxed_in": "r²SCAN", "starting_structure": "a calculated one from the Alexandria database", "slab": {"atoms": 55, "thickness_A": 11.3, "surface_cell": {"a": 4.38, "b": 24.74, "gamma": 90.0}}}, "values": {"surface_energy_J_per_m2": 0.98, "work_function_eV": 3.84, "tensile_surface_stress_averaged_over_directions_N_per_m": 0.7, "outer_atoms_move_out_from_slab_middle_A": {"Sr": -0.09, "Au": -0.06, "Si": 0.02}}, "ground_state": {"method": "r²SCAN", "program": "dft", "energy_above_hull_meV_per_atom": 21, "magnetic_order": "none"}, "run_times": {"this_property": ["The learned potential PET-OMat, first guess at the structure, which DFT may not use (11 atoms): 7 s on 4 vCPUs (Intel Xeon).", "The learned potential PET-OMat, screening and relaxations of candidate slabs, 3 runs (at most 112 atoms): from 33 s (1 face) to 4.0 min (15 faces) on 16 vCPUs (Intel Xeon), summing to 5.3 min.", "r²SCAN relaxation in a fixed cell, 3 runs (cell with vacuum): from 43 s (55 atoms, 16 k-points, 6 steps) to 97 s (44 atoms, 18 k-points, 5 steps) on 16 vCPUs, summing to 3.8 min.", "r²SCAN single point, 6 runs: from 48 s (11 atoms, 1,080 k-points) to 2.3 min (44 atoms, 36 k-points, cell with vacuum) on 16 vCPUs, summing to 7.5 min.", "Together these used 4.4 vCPU-hours.", "These runs were for 3 cuts of its faces together."]}}